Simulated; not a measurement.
{"property": "XPS core-level shifts at a defect", "host": "silicon", "formula": "Si", "space_group": "Fd-3m", "defect": "C on a site of Si next to an interstitial F", "symbol": "C_Si–F_i(+1)", "charge": 1, "series": ["Core-level shifts of F in silicon", "Core-level shifts of C in silicon", "Core-level shifts of the host's atoms around a guest on a site of Si next to an interstitial F in silicon"], "method": "Every value is calculated by DFT, and not measured, in the plane-wave PAW program VASP 6.6.1. The cell has 216 sites, on a lattice from r²SCAN in our DFT code, with one mean-value k-point, a cutoff of 410 eV and the PAW files C, F and Si_GW. The start is the lowest state of this charge in an earlier search of many sites, shapes and spins, in r²SCAN and HSE06. Its relaxation is in the meta-GGA r²SCAN, as a closed shell. That state's bonds, charges and core levels are used to choose at most three atoms, within 5.5 Å of the defect. On that structure, r²SCAN, the screened hybrid HSE06 and the GGA PBEsol give each one's binding energy as the difference of two total energies (ΔSCF), without and with a whole core hole. Its electron leaves the cell, the valence electrons relax, and the atoms and the other core electrons are held. The hole has no spin, and there is no spin–orbit coupling. Such an energy holds a constant of the PAW file, so only its shift is given, from a reference in the same supercell. Our own code aligns each cell with the perfect one by its far atoms' core levels, and takes out the potential of a charged defect's images, as Kumagai and Oba's point charges (Phys. Rev. B 89, 195205) in the crystal's calculated static permittivity. The warm-ups start from neutral atoms' density, which in a charged cell draws a harmless warning from VASP's mixer (BRMIX).", "definitions": "A positive shift is to a higher binding energy. It's that between two peaks of one sample, with one Fermi level, in the limit of few defects. A defect that moves the Fermi level also moves all the peaks together, which isn't counted. A charged defect's own potential is counted, with no screening by free carriers or by a nearby defect of the other sign. The initial-state part is from the Kohn–Sham core level in the ground state, and the screening part is the rest, which is negative where the electrons screen the hole better than at the reference. The final state is the one that an SCF with a closed shell reached, and there are no satellites, widths or intensities. Few atoms lie beside a dilute defect, so a shift doesn't show that its peak could be seen. A small v is a vacancy.", "lab_check": "This method missed its lab check, whose mark was a mean miss of 25%. On 36 shifts of a host's atom with one or two known bonds changed, r²SCAN's mean miss was 0.63 eV, or 56% of the measured shifts' mean size (59% in HSE06 and 52% in PBEsol). Of the 34 that were measured at 0.3 eV or more, it gave 33 the right sign and 1 almost no shift, but it gave the smaller shift of Si–H in silicon the wrong sign. All are lines of O, C, Si, Ge or As, so no metal's line was checked, and none was measured at a lone defect in a bulk crystal. They are of the same bond at a surface, at an interface or in a film, where its strain, screening and charge differ. Our shift was too large in 13 of the 14 where our defect was charged (mostly O–H), and too small in 15 of the 22 where it was neutral. On 6 shifts between two forms of a guest, mostly in heavily doped or implanted samples, r²SCAN's mean miss was 2.55 eV (89%), with every sign right. Most of that miss is from two shifts in SiO₂ between forms of opposite charge, which it made about 2.5 times too large.", "known_error": "In our tests in r²SCAN, a cell about twice as large moved 35 shifts at 16 charged defects by a mean 0.02 eV (1.5% of their mean size) and at most 0.08, and 12 shifts at 6 neutral ones by a mean 0.04 eV (6%) and at most 0.15, at a deep defect in silicon. A cutoff of 600 eV with harder PAW files for the light elements moved 20 shifts by a mean 0.01 eV (0.7%). Like atoms' core levels in the perfect cells differ by up to 0.04 eV, and mostly by under 0.01, so a shift of under 0.1 eV means little. Searching 61 defects again, with three times the random moves, found a lower state at 7 of their 183 stable charges (4%).", "notes": ["With one k-point, atoms that should be alike beside a deep defect in silicon can differ in their places and shifts, and the most shifted of them is the one given. ", "In our tests on a few gas molecules, the frozen core of this PAW file for Si made Si 2p shifts about 10% larger than all-electron ΔSCF's in PySCF with bonds to F or Cl, and about 20% with bonds to O."], "lines": [{"line": "F 1s", "atom": "F1", "which": "the defect's own F", "neighbours_in_r²SCAN": "2 Si at 1.74 to 1.79 Å", "against": "the line of F_i(+1) in the same crystal", "shift_eV": {"r²SCAN": 0.03, "HSE06": 0.02, "PBEsol": 0.02}, "agreement_between_methods": "The three methods agree that it's within 0.1 eV of zero. They span 0.01 eV.", "parts_in_r²SCAN_eV": {"initial_state": 0.07, "screening": -0.04}, "alignment_and_images_included_in_r²SCAN_eV": -0.04, "reference_sites_in_r²SCAN": [{"neighbours": "2 Si at 1.75 Å"}]}, {"line": "C 1s", "atom": "C2", "which": "the defect's own C", "neighbours_in_r²SCAN": "4 Si at 1.93 to 2.04 Å", "against": "the line of C_Si(0) in the same crystal", "shift_eV": {"r²SCAN": 0.3, "HSE06": 0.31, "PBEsol": 0.28}, "agreement_between_methods": "The three methods agree on the sign. They span 0.03 eV, or 10% of their mean size.", "parts_in_r²SCAN_eV": {"initial_state": 0.22, "screening": 0.08}, "alignment_and_images_included_in_r²SCAN_eV": 0.23, "reference_sites_in_r²SCAN": [{"neighbours": "4 Si at 2.01 to 2.02 Å"}]}, {"line": "Si 2p", "atom": "Si3", "which": "the Si whose bonds the defect changes most, or one of several such, which is on or near a site of its own, 1.7 Å from the nearest part of the defect", "neighbours_in_r²SCAN": "1 F at 1.74 Å, 1 C at 1.93 Å and 2 Si at 2.38 Å", "against": "the line of Si in the perfect crystal", "shift_eV": {"r²SCAN": 2.23, "HSE06": 2.29, "PBEsol": 1.98}, "agreement_between_methods": "The three methods agree on the sign. They span 0.31 eV, or 14% of their mean size.", "parts_in_r²SCAN_eV": {"initial_state": 2.0, "screening": 0.23}, "alignment_and_images_included_in_r²SCAN_eV": 0.2, "reference_sites_in_r²SCAN": [{"neighbours": "4 Si at 2.36 Å"}]}], "structure_in_r²SCAN": {"shape": "One F lies between the sites, with 2 Si at 1.74 to 1.79 Å. One C lies on a 4-fold site of Si, with 4 Si at 1.93 to 2.04 Å. Those two atoms are 2.75 Å apart. Of the host's other atoms, these have drawn apart: Si–Si from 2.36 to 3.49 Å.", "largest_force_eV_per_Å": 0.02, "triplet_above_the_closed_shell_at_this_structure_and_k_point_eV": 1.02, "nearest_and_most_shifted_atoms": {"columns": "atom, x, y and z (Å from the defect's middle), and initial-state shift (eV; C 1s, F 1s and Si 2p) from its own site in the perfect crystal, or for one of the defect's own atoms from its reference", "rows": ["F1 0.969 0.140 -0.967 +0.07", "C2 -0.969 -0.140 0.967 +0.22", "Si3 0.003 1.213 -0.004 +2.00", "Si4 2.146 -0.526 -2.147 +1.44", "Si5 -2.135 0.996 2.133 +0.83", "Si6 -2.062 -1.335 -0.270 +0.98", "Si7 0.268 -1.335 2.060 +0.98", "Si8 3.318 -1.668 -0.500 +0.25", "Si9 0.498 -1.668 -3.319 +0.25", "Si10 1.756 2.507 0.965 +0.37", "Si11 -0.966 2.506 -1.758 +0.37", "Si12 3.259 1.181 -3.261 +0.32", "Si13 1.755 -2.826 0.850 +0.41", "Si14 -0.852 -2.827 -1.757 +0.41", "Si15 -3.568 2.469 0.895 +0.26", "Si16 -0.897 2.469 3.566 +0.26", "Si17 3.137 3.833 -0.479 +0.39"]}, "references": {"C_Si(0)": "One C lies on a 4-fold site of Si, with 4 Si at 2.01 to 2.02 Å.", "F_i(+1)": "One F lies between the sites, with 2 Si at 1.75 Å. Of the host's other atoms, these have drawn apart: Si–Si from 2.36 to 3.50 Å."}, "primitive_cell_Å": ["0.0000 2.7221 -2.7221", "-2.7221 -2.7221 0.0000", "0.0000 2.7221 2.7221"], "supercell_matrix": [[-3, -6, -3], [-3, 0, 3], [-3, 0, -3]], "nearest_image_Å": 16.3}, "run_times": ["r²SCAN relaxation in VASP, with core levels and a triplet's single point, 2 runs (217 atoms): 1,629 to 1,799 s each on 16 vCPUs (AMD EPYC).", "r²SCAN relaxation of the perfect cell in VASP, with core levels and Bader charges (216 atoms): 645 s on 16 vCPUs (AMD EPYC).", "r²SCAN relaxation in VASP, with core levels, a triplet's single point and Bader charges (216 atoms): 1,351 s on 16 vCPUs (AMD EPYC).", "r²SCAN single point in VASP, and its Bader charges in critic2 (216 atoms): 600 s on 16 vCPUs (AMD EPYC).", "r²SCAN single points without a core hole and with each, in VASP, from a semilocal warm-up, 4 runs (216 to 217 atoms): 562 to 1,680 s each on 16 vCPUs (AMD EPYC, Intel Xeon).", "HSE06 single point without a core hole, in VASP, from a semilocal warm-up, 4 runs (216 to 217 atoms): 1,336 to 1,732 s each on 16 vCPUs (AMD EPYC).", "HSE06 single point with a core hole, in VASP, from a semilocal warm-up, 6 runs (216 to 217 atoms): 1,426 to 2,372 s each on 16 vCPUs (AMD EPYC).", "PBEsol single points without a core hole and with each, in VASP, from a semilocal warm-up, 4 runs (216 to 217 atoms): 415 to 1,058 s each on 16 vCPUs (AMD EPYC).", "PBEsol single point without a core hole, in VASP, from a semilocal warm-up (216 atoms): 205 s on 16 vCPUs (AMD EPYC)."]}